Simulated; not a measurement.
{"formula": "CrFe3Pd12", "space_group": "P4/mmm", "property": "magnetic ground state among collinear orders", "method": {"name": "r²SCAN", "program": "dft", "known_error": "On metals of V to Ni other than oxides and halides in our tests, it told rightly whether a magnet has a net moment or is an antiferromagnet in 82 of 96, made strong magnets' net moments 14% too large on average, and gave moments to 13 of 22 that have no magnetic order. Its competing phases and elements may have used any of our builds. Put on one zero, their energies agreed within 0.13 meV per atom in nine of ten, but about one magnetic run in fifty ended in another state."}, "notes": ["The moments are spins alone, and a site's is that within a sphere whose radius is about 0.4 of its atom's shortest bond.", "A label such as Fe1 counts that element's sites, in the structure's order.", "Moments that are too large can reverse the polarisation's sign, as they do in iron.", "r²SCAN puts the magnetic metals Cr, Fe and Co too low in energy beside many of their compounds, so one that has been made can seem unstable, most of all where that element is among its competing phases.", "In our tests r²SCAN made most magnetic metals' net moments too large, a few by over half. A weak moment can be several times too large, and even a large one may not be real."], "caution": "Some of these results are doubtful; see the notes after them.", "structure": {"cell": {"a": 3.875, "c": 15.443}, "sites": [["Cr", "1a", 0, 0, 0], ["Fe", "1b", 0, 0, 0.5], ["Fe", "2g", 0, 0, 0.25], ["Pd", "1c", 0.5, 0.5, 0], ["Pd", "1d", 0.5, 0.5, 0.5], ["Pd", "2h", 0.5, 0.5, 0.252], ["Pd", "4i", 0, 0.5, 0.129], ["Pd", "4i", 0, 0.5, 0.3761]], "relaxed_in": "r²SCAN", "starting_structure": "a calculated one from the Alexandria database"}, "values": {"magnetic_order": "ferrimagnetic", "kind_of_order_is_decided_in_this_method": true, "net_moment_μB_per_formula_unit": 9.91, "magnetisation_T": 0.5, "site_moments_μB": {"Cr": -3.46, "Fe1": 3.55, "Fe2": 3.54, "Pd1": 0.15, "Pd2": 0.37, "Pd3": 0.32, "Pd4": 0.26, "Pd5": 0.35}, "spin_polarisation_at_fermi_level_percent": -63, "list_of_orders": [{"order": "the ground state's order (spins opposed in all of the Cr–Fe2 pairs at 3.87 Å, none of the Cr–Cr pairs at 3.87 Å and none of the Fe1–Fe2 pairs at 3.88 Å)", "energy_meV_per_magnetic_atom": -5.4}, {"order": "parallel spins", "energy_meV_per_magnetic_atom": 0}, {"order": "spins opposed in half of the Cr–Fe2 pairs at 3.87 Å, none of the Cr–Cr pairs at 3.87 Å and half of the Fe1–Fe2 pairs at 3.88 Å", "energy_meV_per_magnetic_atom": 39}]}, "ground_state": {"method": "r²SCAN", "program": "dft", "energy_above_hull_meV_per_atom": 11}, "notes_on_the_results": {"notes": ["By their coarse meshes of k-points, the list's energies can be several meV off.", "The polarisation is averaged over about 0.1 eV, and is negative since it favours the minority spin.", "Spins are opposed in all of the Cr–Fe2 pairs at 3.86 Å and in none of the Fe1–Fe2 pairs at 3.86 Å.", "This is the lowest state found from 14 collinear starts. The list's distances and energies, per Cr or Fe atom, are from rougher runs with fewer k-points, on the structure relaxed from parallel spins. With the two compared states relaxed and with the full k-points, this state lies 5.9 meV per Cr or Fe atom below parallel spins. The list leaves out further states, from +41 up."]}}